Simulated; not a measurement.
{"formula": "La8CoIr3", "space_group": "R-3m", "property": "relaxed structure and formation energy", "method": {"name": "r²SCAN+rVV10", "program": "our DFT code", "known_error": "On compounds with a large volume per atom in our tests, it missed measured formation enthalpies by 0.06 eV per atom and volumes by 1.7% on average. Its competing phases and elements may have used any of our builds. Put on one zero, their energies agreed within 0.13 meV per atom in nine of ten, but about one magnetic run in fifty ended in another state."}, "notes": ["A learned potential took the relaxation's first steps, and DFT finished it. No distortion of lower symmetry was looked for, except any that an order of spins or orbitals brings, so the crystal may be unstable against one.", "The values with spin–orbit coupling rest on a further run, with no atom moved and the spins started along c. All the others leave it out. In our tests on six compounds, our DFT code and VASP differed by 0.01 eV per atom on average in the coupling's effect on the formation energy.", "The hull is built from a list of measured and predicted phases of these elements, in the same method. Most of those were relaxed by a learned potential and then loosely by DFT, which in a few left the potential's cell as it was.", "In our tests the cohesive energies of 22 transition metals missed by 0.4 eV per atom on average, and a compound carries its elements' errors in proportion.", "The states at the Fermi level are averaged over about 0.1 eV.", "A label such as La1 counts that element's sites, in the structure's order.", "Our list of phases has no other structure of this formula, so none was compared.", "r²SCAN puts the magnetic metals Cr, Fe and Co too low in energy beside many of their compounds, so one that has been made can seem unstable, most of all where that element is among its competing phases. In our tests, the formation energies of CoSb, Co₂P, Zr₂Co, HfCo₂, FeGe, FeSi and Cr₃Si lay about 0.1 to 0.2 eV per atom above measured ones, but those of Pt's alloys with Cr or Fe (CrPt₃, FePt, FePt₃ and Fe₃Pt) lay about as far below."], "caution": "Some of these results are doubtful; see the notes after them.", "values": {"formation_energy_eV_per_atom": -0.449, "energy_above_hull_meV_per_atom": 63, "cohesive_energy_eV_per_atom": 5.58, "band_gap_eV": 0.0, "states_at_fermi_level_per_eV_per_atom": 0.91, "unenhanced_sommerfeld_coefficient_mJ_per_K2_per_mol_of_atoms": 2.15, "density_g_per_cm3": 7.89, "volume_Å3_per_atom": 30.64, "magnetic_order": "ferromagnetic", "kind_of_order_is_decided_in_this_method": true, "net_moment_μB_per_formula_unit": 1.38, "formation_energy_with_spin_orbit_eV_per_atom": -0.43, "band_gap_with_spin_orbit_eV": 0.0, "states_at_fermi_level_with_spin_orbit_per_eV_per_atom": 0.94, "dimensions_of_bonding": 3, "is_polar": false, "nearest_neighbours_Å": {"La–Co": 2.8, "La–Ir": 2.85}, "neighbours": {"La1": "3 Ir at 2.85 Å and 6 La at 3.81 Å", "La2": "1 Co at 2.80 Å, 2 Ir at 2.88 Å and 6 La (2 at 3.73, 2 at 3.81 and 2 at 3.89 Å)", "Co": "6 La at 2.80 Å [octahedron, angles 84 to 96°]", "Ir": "6 La (2 at 2.85 and 4 at 2.88 Å) [octahedron, angles 81 to 99°]"}, "lowest_mixture_of_other_formulas": [{"formula": "La7Ir3", "space_group": "P6_3mc", "share_of_atoms": 0.833, "formation_energy_eV_per_atom": -0.604, "structure_is_from": "the Materials Project"}, {"formula": "LaCo", "space_group": "P6_3/mmc", "share_of_atoms": 0.167, "formation_energy_eV_per_atom": -0.054, "structure_is_from": "our own calculations"}], "energy_above_that_mixture_meV_per_atom": 63}, "structure": {"cell": {"a": 8.554, "c": 17.407}, "sites": [["La", "6c", 0, 0, 0.2516], ["La", "18h", 0.1626, 0.8374, 0.0819], ["Co", "3a", 0, 0, 0], ["Ir", "9e", 0.5, 0, 0]], "relaxed_in": "r²SCAN+rVV10", "before_relaxation": {"source": "a calculated one from the Alexandria database", "space_group": "R-3m", "cell": {"a": 8.524, "c": 18.621}, "sites": [["La", "6c", 0, 0, 0.2542], ["La", "18h", 0.1629, 0.8371, 0.0785], ["Co", "3a", 0, 0, 0], ["Ir", "9e", 0.5, 0, 0]]}}, "notes_on_the_results": {"notes": ["The crystal's strongest bonds, judged by their lengths, formed layers before its relaxation, and now form a three-dimensional network. A bond that joins them, La–La, has shortened from 4.14 to 3.89 Å.", "The formation energy is relative to double hcp La, ferromagnetic fcc Co (lower in r²SCAN+rVV10 than its usual form) and fcc Ir.", "DFT often gives a metal weak moments that the real one lacks, so this one's may not be real."]}, "run_times": {"relaxation_and_ground_state": ["The learned potential PET-OMat, first guess at the structure, which DFT may not use (12 atoms): 9 s on 4 vCPUs (Intel Xeon).", "Our DFT code, r²SCAN+rVV10 single point, 2 runs (12 atoms): 16 s (5×5×5 k-mesh, light settings) and 27 s (3×3×3 k-mesh, spin-polarised) on 4 vCPUs (AMD EPYC).", "Our DFT code, r²SCAN+rVV10 single point, 10 runs: from 12 s (12 atoms, 7×7×7 k-mesh) to 3.9 min (12 atoms, 7×7×7 k-mesh, spin-polarised) on 16 vCPUs (AMD EPYC), summing to 14 min.", "Our DFT code, r²SCAN+rVV10 relaxation, 4 runs (12 atoms): from 18 s (5×5×5 k-mesh, 6 steps) to 2.2 min (98 k-points, spin-polarised, 12 steps) on 16 vCPUs, summing to 5.7 min.", "Our DFT code, r²SCAN+rVV10 single point with band energies (12 atoms, 7×7×7 k-mesh, bands at 91 k-points, spin-polarised): 80 s on 16 vCPUs (AMD EPYC).", "Our DFT code, r²SCAN+rVV10 single point with density of states (12 atoms, 4×4×4 k-mesh, 8×8×8 k-mesh for the density of states, spin-polarised): 50 s on 16 vCPUs (AMD EPYC).", "Our DFT code, r²SCAN+rVV10+SOC single point with density of states (12 atoms, 4×4×4 k-mesh, 8×8×8 k-mesh for the density of states): 2.9 min on 16 vCPUs (AMD EPYC).", "Together these used 6.7 vCPU-hours."]}}